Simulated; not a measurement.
{"formula": "Sr2AlRuO6", "space_group": "Fm-3m", "property": "electric field gradients and quadrupole couplings", "method": {"name": "r²SCAN", "program": "dft", "known_error": "In our tests on 74 crystals, none a known magnet or with a U, 83 quadrupole couplings lay typically 10% from the measured ones, but small ones can be far off, and in four salts with nearly degenerate d orbitals Fe's Mössbauer splittings were mostly 1.6 to 3 times too large."}, "notes": ["The gradients are for atoms at rest. Vzz is the tensor's principal value of largest size. A coupling is the size of eQVzz/h, for the isotope's tabulated quadrupole moment Q (Stone, IAEA, INDC(NDS)-0833, 2021).", "The gradients are those of the magnetic state, whose order, uneven filling of the orbitals or slight distortion can give a site a gradient or an asymmetry that the structure's symmetry forbids. Where it makes a site's atoms differ, the largest is given. An NQR line leaves out the hyperfine field of that order, which would split it.", "The remaining notes are on the crystal's structure and ground state.", "r²SCAN can choose the wrong magnetic order, or give one to a crystal that really has none."], "caution": "The crystal's structure or ground state is in some doubt; see the notes after the results.", "structure": {"cell": {"a": 7.695}, "sites": [["Sr", "8c", 0.25, 0.25, 0.25], ["Al", "4a", 0, 0, 0], ["Ru", "4b", 0.5, 0.5, 0.5], ["O", "24e", 0.2471, 0, 0]], "relaxed_in": "r²SCAN", "starting_structure": "a calculated one from the Alexandria database"}, "values": {"sites": {"Sr": {"Vzz_1e21_V_per_m2": 0.061, "asymmetry": 0.0, "isotope": "87Sr", "quadrupole_coupling_size_MHz": 0.452, "highest_NQR_line_MHz": 0.075}, "Al": {"Vzz_1e21_V_per_m2": -0.114, "asymmetry": 0.0, "isotope": "27Al", "quadrupole_coupling_size_MHz": 0.403, "highest_NQR_line_MHz": 0.121}, "Ru": {"Vzz_1e21_V_per_m2": -0.179, "asymmetry": 0.0, "isotope": "101Ru", "quadrupole_coupling_size_MHz": 1.99, "highest_NQR_line_MHz": 0.596}, "O": {"Vzz_1e21_V_per_m2": 7.98, "asymmetry": 0.04, "Vzz_axis": "along ⟨100⟩ (along its bonds to Al and Ru)", "isotope": "17O", "quadrupole_coupling_size_MHz": 4.94, "highest_NQR_line_MHz": 1.48}}}, "ground_state": {"method": "r²SCAN", "program": "dft", "energy_above_hull_meV_per_atom": 0, "magnetic_order": "antiferromagnetic"}, "notes_on_the_results": {"notes": ["Among the atoms of O, Vzz lies along 3 different directions.", "By Löwdin's projections, O's p orbital along the axis of Vzz holds 1.54 electrons, and the two across it 1.73 each on average. These counts move charge from anions to cations, so they compare only between sites with like neighbours, and to about 0.03 electron. In our tests an imbalance of under 0.2 electron followed the gradient poorly.", "The remaining notes are on the crystal's structure and ground state.", "Without a U, the gap in r²SCAN of a compound with moments on an open d shell can be several times too narrow.", "The ground state leaves out spin–orbit coupling, which is strong on Ru, and can change or remove the moments, and with them the order and any gap."]}, "run_times": {"this_property": ["r²SCAN single point with electric field gradients (20 atoms, 245 k-points, spin-polarised): 10 s on 16 vCPUs (AMD EPYC).", "r²SCAN single point (20 atoms, 245 k-points, spin-polarised): 12 s on 16 vCPUs (AMD EPYC).", "Together these used 5.9 vCPU-minutes."]}}